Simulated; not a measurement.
{"formula": "K3Sb(NO3)3F3", "space_group": "Cmc2_1", "property": "spin–orbit splittings at the band edges", "method": {"name": "r²SCAN with spin–orbit coupling", "program": "dft", "known_error": "In our tests on 11 semiconductors with no atom heavier than tellurium, r²SCAN's split-off energies were typically 5% under the measured ones (in Carrier and Wei, arXiv:cond-mat/0403409), while its gaps are usually too narrow, and its spin splittings have had only one test against measurement (Sakano et al., arXiv:1205.3005)."}, "notes": ["The bands, and so the gap, were made self-consistent with spin–orbit coupling, with no atom moved.", "Coordinates of k are in the reciprocal axes of the conventional cell.", "The remaining notes are on the crystal's structure and ground state.", "The gap in r²SCAN is typically 20 to 30% too narrow, by our tests."], "values": {"r²SCAN_gap_without_the_coupling_eV": 3.79, "r²SCAN_gap_with_the_coupling_eV": 3.79, "valence_top_at": "zone-boundary point k = (0, 1, 0.5)", "conduction_bottom_at": "zone-boundary point k = (0, 0, 0.5)", "valence_spin_splitting_meV": 0, "conduction_spin_splitting_meV": 0}, "structure": {"cell": {"a": 11.363, "b": 13.875, "c": 7.232}, "sites": [["K", "4a", 0, 0.0998, 0], ["K", "8b", 0.2074, 0.323, 0.2771], ["Sb", "4a", 0, 0.3658, 0.8442], ["N", "4a", 0, 0.2008, 0.4794], ["N", "8b", 0.2375, 0.0533, 0.2589], ["O", "4a", 0, 0.2188, 0.3091], ["O", "8b", 0.0955, 0.1935, 0.5641], ["O", "8b", 0.1493, 0.0003, 0.2518], ["O", "8b", 0.18, 0.4686, 0.8707], ["O", "8b", 0.2465, 0.1258, 0.1593], ["F", "4a", 0, 0.4214, 0.0904], ["F", "8b", 0.1148, 0.2724, 0.9477]], "relaxed_in": "r²SCAN", "starting_structure": "a calculated one from the Materials Project"}, "ground_state": {"method": "r²SCAN", "program": "dft", "energy_above_hull_meV_per_atom": 52, "magnetic_order": "none"}, "notes_on_the_results": {"notes": ["Without the coupling, neither edge is a threefold level that lies clear of the other bands, so no split-off energy is given.", "Spins at the valence edge: the band's two branches lie within 1 meV of each other. At the zone-boundary point k = (0, 1, 0.5) the level is fourfold, or nearly, so no one linear coefficient describes it.", "Spins at the conduction edge: the band's two branches lie within 1 meV of each other. At the zone-boundary point k = (0, 0, 0.5) the level is fourfold, or nearly, so no one linear coefficient describes it."]}, "run_times": {"this_property": ["r²SCAN+SOC single point with band energies (38 atoms, 16 k-points, with a search for the band edges over many further k-points): 2.5 min on 16 vCPUs (AMD EPYC)."]}}